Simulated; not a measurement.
{"formula": "Ti4WPd3", "space_group": "P4/mmm", "property": "electric field gradients and quadrupole couplings", "method": {"name": "r²SCAN", "program": "our DFT code", "known_error": "In our tests on 74 crystals, none a known magnet or with a U, 83 quadrupole couplings lay typically 10% from the measured ones, but small ones can be far off, and in four salts with nearly degenerate d orbitals Fe's Mössbauer splittings were mostly 1.6 to 3 times too large."}, "notes": ["The gradients are for atoms at rest. Vzz is the tensor's principal value of largest size. A coupling is the size of eQVzz/h, for the isotope's tabulated quadrupole moment Q (Stone, IAEA, INDC(NDS)-0833, 2021). A site's number counts its element's sites in the structure's order.", "Spin–orbit coupling is left out, which can move the gradients at and beside W. In our tests it moved some heavy elements' by next to nothing, and Bi's in Bi₂Se₃ by over half.", "We haven't compared a gradient at W with measurement, so the known error doesn't cover it.", "The gradients are those of the magnetic state, whose order, uneven filling of the orbitals or slight distortion can give a site a gradient or an asymmetry that the structure's symmetry forbids. Where it makes a site's atoms differ, the largest is given. An NQR line leaves out the hyperfine field of that order, which would split it.", "The remaining notes are on the crystal's structure and ground state.", "r²SCAN can give a metal moments that are too large, or that the real one lacks, and can choose the wrong order."], "caution": "Some of these results are doubtful; see the notes after them.", "values": {"sites": {"Ti1": {"Vzz_1e21_V_per_m2": 0.72, "asymmetry": 0.0, "Vzz_axis": "along c", "isotope": "49Ti", "quadrupole_coupling_size_MHz": 4.31, "highest_NQR_line_MHz": 0.924}, "Ti2": {"Vzz_1e21_V_per_m2": 1.53, "asymmetry": 0.0, "Vzz_axis": "along c", "isotope": "49Ti", "quadrupole_coupling_size_MHz": 9.12, "highest_NQR_line_MHz": 1.95}, "W": {"Vzz_1e21_V_per_m2": 32.0, "asymmetry": 0.0}, "Pd1": {"Vzz_1e21_V_per_m2": 2.24, "asymmetry": 0.0, "isotope": "105Pd", "quadrupole_coupling_size_MHz": 35.8, "highest_NQR_line_MHz": 10.7}, "Pd2": {"Vzz_1e21_V_per_m2": -4.11, "asymmetry": 0.0, "isotope": "105Pd", "quadrupole_coupling_size_MHz": 65.5, "highest_NQR_line_MHz": 19.7}}}, "structure": {"cell": {"a": 3.088, "c": 13.266}, "sites": [["Ti", "2g", 0, 0, 0.1174], ["Ti", "2g", 0, 0, 0.3722], ["W", "1c", 0.5, 0.5, 0], ["Pd", "1d", 0.5, 0.5, 0.5], ["Pd", "2h", 0.5, 0.5, 0.2424]], "relaxed_in": "r²SCAN", "starting_structure": "a calculated one from the Alexandria database"}, "ground_state": {"method": "r²SCAN", "program": "our DFT code", "energy_above_hull_meV_per_atom": 53, "magnetic_order": "antiferromagnetic"}, "notes_on_the_results": {"notes": ["The gradient at Pd1 and Pd2 is what is left of large parts that cancel. In our repeats of gradients over 0.3 × 10²¹ V/m² that passed our other checks, our DFT code's and VASP's sizes differed by over a quarter at 3 of 36 sites of Pd and 12 of 55 of Pt.", "At W, Pd1 and Pd2, a coarser mesh of k-points may change the gradient by up to a quarter, or by 0.04 × 10²¹ V/m² where it is small."]}, "run_times": {"this_property": ["Our DFT code, r²SCAN single point with electric field gradients, 2 runs (8 atoms, spin-polarised): 66 s (1,452 k-points) and 2.4 min (3,136 k-points) on 16 vCPUs (AMD EPYC)."]}}